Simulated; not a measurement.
{"formula": "YGa6Al", "space_group": "P4/mmm", "property": "plasma frequency and Fermi velocity", "method": {"name": "r²SCAN", "program": "The DFT code and BoltzTraP2 26.3.1", "known_error": "In our tests on 28 metals, its plasma frequencies missed the measured ones by 13% in the median and were mostly too high, most of all in the magnets Fe and FeSn, at 1.7 and 2.6 times the measured."}, "notes": ["BoltzTraP2 interpolated the bands from 2244 irreducible k-points. The sums over the Fermi surface are at 300 K, without spin–orbit coupling. The plasma frequency is Drude's, unscreened. All electrons are taken to have one mean free path λ, which isn't calculated. Correlations that make electrons heavier are left out."], "structure": {"cell": {"a": 6.104, "c": 3.941}, "sites": [["Y", "1a", 0, 0, 0], ["Ga", "2f", 0, 0.5, 0], ["Ga", "4k", 0.2696, 0.2696, 0.5], ["Al", "1c", 0.5, 0.5, 0]], "relaxed_in": "r²SCAN", "starting_structure": "a calculated one from the Alexandria database"}, "values": {"plasma_frequency_eV": 6.5, "rms_fermi_velocity_1e5_m_per_s": 8.97, "resistivity_times_mean_free_path_1e-16_ohm_m2": 11.2, "lowest_plasma_frequency_eV": 6.26, "highest_plasma_frequency_eV": 6.94, "resistivity_times_mean_free_path_along_best_axis_1e-16_ohm_m2": 9.85, "resistivity_times_mean_free_path_along_worst_axis_1e-16_ohm_m2": 12.0}, "ground_state": {"method": "r²SCAN", "program": "dft", "energy_above_hull_meV_per_atom": 129, "magnetic_order": "none"}, "notes_on_the_results": {"notes": ["The plasma frequency is 6.26 eV in the ab plane and 6.94 along c, with a root mean square of 6.50. On their own k-mesh, these sums have 0.37 states per eV and atom at the Fermi level.", "The resistivity times λ is 12.0 × 10⁻¹⁶ Ω m² in the ab plane and 9.85 along c, with a harmonic mean of 11.2."]}, "run_times": {"this_property": ["r²SCAN single point with band energies, 2 runs (8 atoms, 300 k-points): 12 s (bands at 64 k-points) and 14 s (bands at 150 k-points) on 4 vCPUs (AMD EPYC).", "r²SCAN single point with band energies, 7 runs (8 atoms, 300 k-points): from 9 s (bands at 320 k-points) to 25 s (bands at 2,244 k-points) on 16 vCPUs (AMD EPYC), summing to 86 s.", "BoltzTraP2, band interpolation and Boltzmann transport, 5 runs (8 atoms): from 11 s (6 bands, 64 irreducible k-points) to 53 s (7 bands, 2,244 irreducible k-points) on 4 vCPUs (Intel Xeon), summing to 2.1 min.", "Together these used 33 vCPU-minutes."]}}